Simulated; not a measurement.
{"property": "segregation of a dopant, solute or vacancy to a planar fault", "host": "Pt", "host_structure": "fcc", "fault": "coherent twin boundary on (1 1 1)", "guest": "Ir on a site of Pt", "series": ["Guests on sites of Pt at the coherent twin boundary on (1 1 1) in fcc Pt"], "definition": "A segregation energy is that of the cell with the guest at a site, less that with it at the reference, 9.1 Å from the fault's middle. A negative one means that the fault binds the guest.", "method": "r²SCAN, with plane waves and PAW, in a fixed periodic cell of 192 sites, in which the faults lie 18 Å apart and the guest 9.7 Å from its images. The learned potential PET-MAD, which knows no charge, relaxed 15 starts, with the guest or its neighbours pushed off each site. r²SCAN relaxed every atom, from each ideal site, keeping each start's symmetry. The plane waves faded out smoothly about a cutoff of 570 eV, with Gaussian smearing of 0.2 eV, and energies are taken to zero width. It was relaxed on 4×4×1 k-points, and its energy is on 7×7×2. The DFT code's search for lower electronic states ran on each final structure, on the coarser mesh, and included magnetic ones. PBEsol and RPBE repeated the main sites as single points on r²SCAN's structures, at 330 and 330 eV. The structures were scaled by 0.994 for PBEsol and 1.013 for RPBE, which brings the pure host to that functional's own volume. There is no spin–orbit coupling, and no vibration or temperature. Neighbours are listed out to 3.40 Å, or to 1.22 times the nearest one's distance if that is more.", "known_errors": "No segregation energy has been checked directly. The changes that they imply in an intrinsic fault's energy missed their check against four measured alloys of Cu and Ag, with 5 to 10% of solute: all fell, as measured, but the median error was 75% (8 mJ/m²), and the three of Cu fell too far. Wider or longer cells, or denser k-meshes, moved the energies of ten substitutional solutes in nonmagnetic elemental metals by 0.005 eV (5%) on average, and at most by 0.02. Larger cells weren't tried in compounds. A search with three times the starts and no symmetry changed one of 13 cases drawn at random, none of them an interstitial, by over 0.01 eV. That was Ni in TiN, by 0.06, which can leave its site in several directions. A metal's expansion is an estimate, corrected by the finer mesh's stress and a guessed stiffness, and can differ by 0.05 Å from its relaxed structure's.", "segregation_energy_on_the_site_nearest_the_fault's_middle_eV": {"r2SCAN": 0.011, "PBEsol": 0.004, "RPBE": 0.007}, "agreement": "A method is within 0.01 of zero, so the sign is unsure. They span 0.007, or 95% of their mean size.", "lowest_site_near_the_fault": {"height_ang": -4.57, "segregation_energy_eV": {"r2SCAN": -0.015, "PBEsol": -0.016, "RPBE": -0.014}}, "sites": [{"height_ang": 0.0, "segregation_energy_eV": {"r2SCAN": 0.011, "PBEsol": 0.004, "RPBE": 0.007}, "r2SCAN": {"without_the_guest": {"stacking": "hexagonal", "neighbours_ang": "6 Pt at 2.787, 6 Pt at 2.808", "bader_charge_e": -0.01}, "neighbours_ang": "6 Pt at 2.766, 6 Pt at 2.783", "move_off_the_site_ang": 0.0, "bader_charge_e": 0.17, "segregation_on_the_coarser_mesh_eV": 0.006}}, {"height_ang": -2.3, "segregation_energy_eV": {"r2SCAN": 0.014, "PBEsol": 0.009, "RPBE": 0.012}, "r2SCAN": {"without_the_guest": {"stacking": "cubic", "neighbours_ang": "9 Pt at 2.786, 3 Pt at 2.808", "bader_charge_e": 0.0}, "neighbours_ang": "3 Pt at 2.757, 6 Pt at 2.771, 3 Pt at 2.784", "move_off_the_site_ang": 0.0, "bader_charge_e": 0.19, "segregation_on_the_coarser_mesh_eV": 0.013}}, {"height_ang": -4.57, "segregation_energy_eV": {"r2SCAN": -0.015, "PBEsol": -0.016, "RPBE": -0.014}, "r2SCAN": {"without_the_guest": {"stacking": "cubic", "neighbours_ang": "12 Pt at 2.786", "bader_charge_e": 0.0}, "neighbours_ang": "3 Pt at 2.757, 3 Pt at 2.764, 6 Pt at 2.770", "move_off_the_site_ang": 0.01, "bader_charge_e": 0.19, "segregation_on_the_coarser_mesh_eV": -0.015}}, {"height_ang": -6.85, "segregation_energy_eV": {"r2SCAN": -0.006}, "r2SCAN": {"without_the_guest": {"stacking": "cubic", "neighbours_ang": "12 Pt at 2.787", "bader_charge_e": 0.0}, "neighbours_ang": "6 Pt at 2.762, 6 Pt at 2.770", "move_off_the_site_ang": 0.0, "bader_charge_e": 0.19, "segregation_on_the_coarser_mesh_eV": -0.005}}, {"height_ang": -9.12, "role": "the reference", "stands_at_eV": 0.0, "r2SCAN": {"without_the_guest": {"stacking": "cubic", "neighbours_ang": "12 Pt at 2.787", "bader_charge_e": 0.0}, "neighbours_ang": "6 Pt at 2.762, 6 Pt at 2.770", "move_off_the_site_ang": 0.0, "bader_charge_e": 0.19}}], "change_in_the_fault's_energy_for_each_percent_of_those_sites_mJ_per_m2": {"about": "It's an estimate for dilute guests spread at random, with no segregation. One part sums the energies on the 5 atomic planes of Pt nearest the fault, and is uncertain by about 0.7, from the reference alone. The other is from the fault's own stress, as each per cent changes the lattice by −0.025%, taken as alike along all axes.", "r2SCAN": -0.2, "its_parts": {"from_the_sites": 0.2, "from_the_lattice": -0.5}}, "relaxation_volume_at_the_reference_from_the_cell's_pressure_r2SCAN_ang3": -1.1, "clean_fault_r2SCAN": {"energy_mJ_per_m2": 163, "expansion_along_the_normal_ang": 0.04, "volume_for_each_site_ang3": 15.34}, "perfect_crystal_r2SCAN": {"space_group": "Fm-3m (225)", "unstrained_cell_to_which_the_indices_refer": {"a_ang": 3.942, "b_ang": 3.942, "c_ang": 3.942, "alpha": 90.0, "beta": 90.0, "gamma": 90.0}, "bulk_modulus_at_fixed_shape_and_sites_GPa": 271}, "structures_r2SCAN": {"about": "The atoms are those nearest the guest, in Å from it, with z along the fault's normal.", "cell_ang": [[8.361, -4.827, 0.0], [0.0, 9.655, 0.0], [0.0, 0.0, 36.49]], "at_a_height_of_0.0_ang": ["Ir 0.000 0.000 0.000", "Pt 1.381 2.397 0.000", "Pt 2.766 -0.003 0.000", "Pt -1.385 -2.395 0.000", "Pt 1.385 -2.395 0.000", "Pt -2.766 -0.003 0.000", "Pt -1.381 2.397 0.000", "Pt -1.384 0.799 -2.279", "Pt -1.384 0.799 2.279", "Pt 0.000 -1.598 -2.279", "Pt 0.000 -1.598 2.279", "Pt 1.384 0.799 -2.279", "Pt 1.384 0.799 2.279", "Pt -2.797 -1.615 -2.302", "Pt -2.797 -1.615 2.302", "Pt 2.797 -1.615 -2.302", "Pt 2.797 -1.615 2.302", "Pt 0.000 3.229 -2.302", "Pt 0.000 3.229 2.302", "Pt 4.178 2.412 0.000", "Pt 0.000 -4.825 0.000", "Pt -4.178 2.412 0.000", "Pt 4.178 0.800 -2.298", "Pt 4.178 0.800 2.298", "Pt -2.781 3.218 -2.298", "Pt -2.781 3.218 2.298", "Pt -1.396 -4.018 -2.298", "Pt -1.396 -4.018 2.298", "Pt 1.396 -4.018 -2.298", "Pt 1.396 -4.018 2.298"], "at_the_reference": ["Ir 0.000 0.000 0.000", "Pt 1.382 0.798 -2.254", "Pt -1.382 -0.798 2.254", "Pt 1.382 -0.798 2.254", "Pt 0.000 -1.596 -2.254", "Pt 0.000 1.596 2.254", "Pt -1.382 0.798 -2.254", "Pt 1.385 2.399 0.000", "Pt 2.770 0.000 0.000", "Pt -1.385 -2.399 0.000", "Pt 1.385 -2.399 0.000", "Pt -2.770 0.000 0.000", "Pt -1.385 2.399 0.000", "Pt 2.798 1.615 2.278", "Pt -2.798 -1.615 -2.278", "Pt 0.000 -3.230 2.278", "Pt 2.798 -1.615 -2.278", "Pt -2.798 1.615 2.278", "Pt 0.000 3.230 -2.278", "Pt 1.396 0.806 4.540", "Pt -1.396 -0.806 -4.540", "Pt 0.000 -1.612 4.540", "Pt 1.396 -0.806 -4.540", "Pt -1.396 0.806 4.540", "Pt 0.000 1.612 -4.540", "Pt -4.175 -0.798 2.273", "Pt 2.779 3.217 -2.273", "Pt -2.779 -3.217 2.273", "Pt 4.175 0.798 -2.273", "Pt -1.396 -4.015 -2.273"]}, "run_times": ["r²SCAN relaxation of the perfect crystal, in the DFT code (1 atoms): 16 s on 8 vCPUs (AMD EPYC).", "r²SCAN relaxation of a fault, with single points of it and of the perfect crystal, in the DFT code, in which at least one calculation stopped for want of memory (16 atoms): 1,510 s on 16 vCPUs (Intel Xeon).", "a search of a guest's sites and forms on the learned potential PET-MAD (192 atoms): 81 s on 16 vCPUs (AMD EPYC).", "r²SCAN runs of the wide cell without a guest, in the DFT code (192 atoms): 263 s on 16 vCPUs (Intel Xeon).", "r²SCAN runs of the wide cell without a guest, in the DFT code (192 atoms): 38 s on one H100.", "r²SCAN relaxation and single point of a guest at one site, in the DFT code, 5 runs (192 atoms): 93 to 105 s each on one H100.", "PBEsol search for the perfect crystal's volume, in the DFT code (1 atoms): 5 s on 8 vCPUs (AMD EPYC).", "PBEsol single points on r²SCAN's structures, in the DFT code, 4 runs (192 atoms): 773 to 1,146 s each on 16 vCPUs (AMD EPYC, AMD EPYC 9755, Intel Xeon, Intel Xeon Platinum 8488C).", "RPBE search for the perfect crystal's volume, in the DFT code (1 atoms): 5 s on 8 vCPUs (AMD EPYC).", "RPBE single points on r²SCAN's structures, in the DFT code, 4 runs (192 atoms): 706 to 1,061 s each on 16 vCPUs (AMD EPYC, AMD EPYC 9755, Intel Xeon 6975P-C)."]}